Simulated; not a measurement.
{"formula": "TaV4B6", "space_group": "Cmmm", "property": "optical response and colour of a metal", "method": {"name": "r²SCAN", "program": "dft", "known_error": "In our tests on 21 metals, its reflectance near 633 nm missed the measured one by 4 percentage points in the median, but by 19 to 28 in copper, TiN and AuAl₂, and in an earlier test by 38 in VN."}, "notes": ["The spectrum is that of independent particles, without local fields or spin–orbit coupling. The free electrons' damping isn't calculated, but taken as 0.1 eV. The transitions between bands are smeared by 0.1 eV, and their lifetimes, which would smooth peaks and dips, are left out.", "A reflectance is a flat surface's at normal incidence, and the colour is that of its mirror reflection in daylight. They and ε are means over polarisations. The film is free-standing and has that mean ε, and the sunlight is AM1.5G. The sphere is far smaller than the wavelength, and a value for a range is a mean over photon energy.", "The lowest plasmon is taken as the first energy at which ε₁ rises through zero with an ε₂ under 2, or under 5 if that zero is sharp."], "structure": {"cell": {"a": 3.006, "b": 21.34, "c": 3.106}, "sites": [["Ta", "2a", 0, 0, 0], ["V", "4i", 0, 0.3815, 0], ["V", "4j", 0, 0.1957, 0.5], ["B", "4i", 0, 0.2737, 0], ["B", "4j", 0, 0.0883, 0.5], ["B", "4j", 0, 0.4563, 0.5]], "relaxed_in": "r²SCAN", "starting_structure": "a calculated one from the Open Quantum Materials Database"}, "values": {"unscreened_plasma_energy_of_free_electrons_eV": 4.24, "least_unscreened_plasma_energy_over_polarisations_eV": 3.87, "polarisation_of_plasmon_and_onset": "along b", "lowest_plasmon_eV": null, "interband_onset_eV": null, "reflectance_percent": {"450 nm": 48, "550 nm": 51, "633 nm": 53, "650 nm": 53}, "permittivity_at_633_nm": {"ε1": 0.84, "ε2": 20}, "interband_ε2": {"0.5 eV": 75, "0.75 eV": 42, "1 eV": 34, "1.25 eV": 34, "1.5 eV": 29, "2 eV": 19, "3 eV": 17, "5 eV": 11}, "colour_CIELAB": {"L*": 77, "a*": 1, "b*": 3, "C*": 3}, "sunlight_absorbed_by_an_opaque_piece_percent": 42, "daylight_through_a_10_nm_film_percent": 24, "width_of_hyperbolic_range_eV": 0.0, "absorption_of_a_small_sphere_in_water_um2_per_um3": {"400 to 700 nm": 13, "700 to 1350 nm": 4.8}, "mean_interband_ε2_from_800_to_2500_nm": 39}, "ground_state": {"method": "r²SCAN", "program": "dft", "energy_above_hull_meV_per_atom": 18, "magnetic_order": "none"}, "notes_on_the_results": {"notes": ["The free electrons' plasma energy is 4.24 eV (4.2 along a, 4.6 along b and 3.9 along c). The plasmon is given for light polarised along b, where the crystal conducts best. That polarisation's ε₁ first rises through zero at 2.54 eV, but with an ε₂ of 17 that is too damped to count as a plasmon. That polarisation has no plasmon up to 24 eV.", "For light polarised along b, the ε₂ of the transitions between bands is already over 1 at 0.3 eV, the lowest energy that is looked at, so no onset is given.", "At 633 nm, by axis, ε is 0.13 + 16i along a, −0.32 + 23i along b and 2.7 + 20i along c. Depending on the polarisation, it reflects 50% along a, 56% along b and 51% along c, a contrast of 6 points.", "The absorption of a small sphere of it in water has no strong, clear peak between 0.5 and 5 eV, but rises to 46 μm² per μm³ by 5 eV. The sphere's plasmon needs ε₁ near −3.5 and a small ε₂.", "From 3.82 eV to 5.64 eV, ε₁ is negative for one polarisation and positive for another, and that is the widest of several such stretches. But to count as hyperbolic it has to be larger in size than ε₂ in both, and no such range is 0.05 eV wide. Within that stretch it comes nearest at 4.24 eV, where ε is −1.2 + 14i along a, 2.0 + 12i along b and −3.6 + 13i along c."]}, "run_times": {"this_property": ["r²SCAN single point with independent-particle optics (11 atoms, 630 k-points, 61 empty bands): 18 min on 4 vCPUs (AMD EPYC)."]}}